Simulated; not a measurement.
{"formula": "CsPaTe2", "space_group": "R-3m", "property": "relaxed structure and formation energy", "method": {"name": "r²SCAN+rVV10", "program": "dft", "known_error": "On compounds of Pa to Cm in our tests, with or without rVV10, it missed over 50 measured formation enthalpies by 0.07 to 0.08 eV per atom and 147 volumes by 2.2% on average. Its competing phases and elements may have used any of our builds. Put on one zero, their energies agreed within 0.13 meV per atom in nine of ten, but about one magnetic run in fifty ended in another state."}, "notes": ["A learned potential took the relaxation's first steps, and DFT finished it. No distortion of lower symmetry was looked for, except any that an order of spins or orbitals brings, so the crystal may be unstable against one.", "The values with spin–orbit coupling rest on a further run, with no atom moved and the spins started along c. All the others leave it out. With Pa to Cm we haven't tested the coupling's effect on the formation energy against measurement, and it can differ much between functionals and between programs.", "The hull is built from a list of measured and predicted phases of these elements, in the same method. Most of those were relaxed by a learned potential and then loosely by DFT, which in a few left the potential's cell as it was.", "In our tests the cohesive energies of Th to Cm missed by up to 1 eV per atom.", "The states at the Fermi level are averaged over about 0.1 eV.", "The formation energy is relative to bcc Cs, tetragonal Pa and trigonal Te.", "Our list of phases has no other structure of this formula, so none was compared.", "Few compounds of Pa have been made, so a missing competing phase is likelier than usual.", "A partly filled 5f shell has several states in r²SCAN, and a calculation can end in one that is up to 0.1 eV per atom above the lowest, with another gap and another ranking of the magnetic orders. In our tests, r²SCAN's volumes for metals with moments on uranium, plutonium or americium ran from 6% too small to 15% too large.", "Protactinium has no stable isotope, so this crystal is radioactive.", "DFT can miss strong correlation in the 5f bands of protactinium, so the real states at the Fermi level may be quite different.", "r²SCAN+rVV10 can give a metal moments that are too large, or that the real one lacks, and can choose the wrong order."], "caution": "Some of these results are doubtful; see the notes after them.", "structure": {"cell": {"a": 4.452, "c": 27.306}, "sites": [["Cs", "3a", 0, 0, 0], ["Pa", "3b", 0, 0, 0.5], ["Te", "6c", 0, 0, 0.2332]], "relaxed_in": "r²SCAN+rVV10", "before_relaxation": {"source": "a calculated one from the Open Quantum Materials Database", "space_group": "R-3m", "cell": {"a": 4.457, "c": 27.575}, "sites": [["Cs", "3a", 0, 0, 0], ["Pa", "3b", 0, 0, 0.5], ["Te", "6c", 0, 0, 0.2323]]}}, "values": {"formation_energy_eV_per_atom": -1.156, "energy_above_hull_meV_per_atom": 26, "cohesive_energy_eV_per_atom": 4.32, "band_gap_eV": 0.0, "states_at_fermi_level_per_eV_per_atom": 0.41, "unenhanced_sommerfeld_coefficient_mJ_per_K2_per_mol_of_atoms": 0.96, "density_g_per_cm3": 6.58, "volume_Å3_per_atom": 39.06, "magnetic_order": "antiferromagnetic", "kind_of_order_is_decided_in_this_method": false, "net_moment_μB_per_formula_unit": 0.0, "formation_energy_with_spin_orbit_eV_per_atom": -1.144, "band_gap_with_spin_orbit_eV": 0.0, "states_at_fermi_level_with_spin_orbit_per_eV_per_atom": 0.5, "dimensions_of_bonding": 3, "is_polar": false, "nearest_neighbours_Å": {"Pa–Te": 3.15, "Cs–Te": 3.75}, "neighbours": {"Cs": "6 Te at 3.75 Å", "Pa": "6 Te at 3.15 Å [PaTe₆ octahedron]", "Te": "3 Pa at 3.15 Å and 3 Cs at 3.75 Å"}, "lowest_mixture_of_other_formulas": [{"formula": "Cs2PaTe3", "space_group": "P2_1/c", "share_of_atoms": 0.75, "formation_energy_eV_per_atom": -1.298, "structure_is_by_analogy": true}, {"formula": "Pa7Te12", "space_group": "P-6", "share_of_atoms": 0.185, "formation_energy_eV_per_atom": -1.039, "structure_is_by_analogy": true}, {"formula": "Pa7Te", "space_group": "Fm-3m", "share_of_atoms": 0.065, "formation_energy_eV_per_atom": -0.245, "structure_is_from": "Alexandria"}], "energy_above_that_mixture_meV_per_atom": 26}, "notes_on_the_results": {"notes": ["Through its 6 Te, Pa shares edges with 6 Pa. That count leaves out Cs.", "The moments on protactinium are the spins alone, without the orbital moment, which opposes the spin and is usually as large or larger. The real moments on protactinium, and their order, may be quite different, and in many such metals they vanish.", "The magnetic order is undecided, since the lowest states are too close to rank with confidence.", "The starting structure's symmetry leaves electrons in a partly filled degenerate level, so strains that split it were tried too, and led to this state.", "Spin–orbit coupling, which the search of orders leaves out, splits an f shell's levels by itself, so the real crystal may gain nothing by distorting.", "A distortion to a lower symmetry strains the crystal by up to 2.3%, which is averaged out in the structure that is given."]}, "run_times": {"relaxation_and_ground_state": ["The learned potential PET-MAD, first guess at the structure, which DFT may not use (4 atoms): 11 s on 4 vCPUs (AMD EPYC).", "r²SCAN+rVV10 single point, 5 runs (4 atoms): from 12 s (64 k-points, spin-polarised) to 24 s (196 k-points, spin-polarised, light settings) on 4 vCPUs (Intel Xeon), summing to 93 s.", "r²SCAN+rVV10 single point, 12 runs (spin-polarised): from 5 s (4 atoms, 324 k-points, light settings) to 1.8 min (16 atoms, 400 k-points, light settings) on 16 vCPUs, summing to 4.9 min.", "r²SCAN+rVV10 relaxation, 2 runs (4 atoms, spin-polarised): 61 s (338 k-points, 7 steps) and 1.8 min (1,350 k-points, 5 steps) on 16 vCPUs (Intel Xeon).", "r²SCAN+rVV10 single point, 4 runs (4 atoms, spin-polarised, light settings): from 40 s (196 k-points) to 80 s (392 k-points) on 4 vCPUs (Intel Xeon), summing to 3.7 min.", "r²SCAN+rVV10 single point, 3 runs (spin-polarised, light settings): from 12 s (8 atoms, 196 k-points) to 56 s (16 atoms, 100 k-points) on 16 vCPUs, summing to 99 s.", "r²SCAN+rVV10 relaxation, 2 runs (4 atoms, spin-polarised): 10 s (300 k-points, 6 steps) and 67 s (1,575 k-points, 4 steps) on 16 vCPUs.", "r²SCAN+rVV10 single point with band energies (8 atoms, 288 k-points, bands at 215 k-points, spin-polarised): 2.0 min on 16 vCPUs (Intel Xeon).", "r²SCAN+rVV10 single point with density of states (8 atoms, 98 k-points, 784-point k-mesh for the density of states, spin-polarised): 33 s on 16 vCPUs (Intel Xeon).", "r²SCAN+rVV10+SOC single point with density of states (8 atoms, 98 k-points, 784-point k-mesh for the density of states): 47 s on 16 vCPUs (AMD EPYC).", "Together these used 4.1 vCPU-hours."]}}